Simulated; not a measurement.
{"formula": "SmMg2H7", "space_group": "P4_12_12", "property": "Bader charges", "method": {"name": "r²SCAN, with Bader's analysis of the density", "program": "our DFT code", "known_error": "In our tests on ten compounds of lanthanides with 4f in the core, our DFT code's charge on the lanthanide was 0.03 to 0.08 e higher than VASP's, and no other element's differed by more."}, "notes": ["Sites are numbered by element in the order of the structure's list, and are given only where an element's atoms differ by 0.05 e or more.", "A Bader charge is not an oxidation state: in a salt it's usually smaller, and in an alloy it also counts how the atoms share the space.", "Our own script averages the atoms' charges, and gives any maximum of the density on a bond between two like atoms of a non-metal or metalloid to those atoms.", "The remaining notes are on the crystal's structure and ground state.", "Sm is calculated as trivalent, with its 4f electrons held in the core, so their moment and levels are left out. Its PAW file is pslibrary's, regenerated with an added f projector that was set by agreement with VASP.", "Sm's empty 4f level may really lie below the conduction band, and narrow the gap.", "The gap in r²SCAN is usually too narrow, unless a real 4f level lies inside it."], "values": {"mean_charges_e": {"Sm": 1.89, "Mg": 1.69, "H": -0.75}, "charges_of_unlike_sites_e": {"H1": -0.89, "H2": -0.71, "H3": -0.74, "H4": -0.74}, "mean_basin_volumes_Å3": {"Sm": 16.7, "Mg": 5.4, "H": 8.9}}, "structure": {"cell": {"a": 6.198, "c": 9.351}, "sites": [["Sm", "4a", 0.2275, 0.2275, 0], ["Mg", "8b", 0.0302, 0.738, 0.9006], ["H", "4a", 0.7462, 0.7462, 0], ["H", "8b", 0.0261, 0.9615, 0.3777], ["H", "8b", 0.065, 0.4233, 0.824], ["H", "8b", 0.1586, 0.6909, 0.5041]], "relaxed_in": "r²SCAN", "starting_structure": "a calculated one from the Materials Project"}, "ground_state": {"method": "r²SCAN", "program": "our DFT code", "energy_above_hull_meV_per_atom": 33, "magnetic_order_without_4f_moments": "none"}, "run_times": {"this_property": ["Our DFT code, r²SCAN single point with Bader charges (40 atoms, 100 k-points): 12 s on 16 vCPUs (AMD EPYC)."]}}